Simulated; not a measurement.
{"material": "amorphous Al₇₃B₁₅Ca₁₂ oxide", "family": "silicate glasses and oxynitrides", "design": {"base": "Al", "second": "B", "second_percent": 15, "third": "Ca", "third_percent": 12, "fourth": null, "fourth_percent": 0, "nitrogen": 0}, "nominal_atomic_percent": {"Al": 29.92, "B": 6.15, "Ca": 4.92, "O": 59.02}, "method": "One cell of this glass, which learned potentials quenched from the melt and DFT then relaxed. One cell's values scatter about the glass's. Springs kept the hot anions from pairing. So fast a quench leaves more disorder than a real glass has, and the composition may really crystallise or unmix. VASP then calculated the cells in r²SCAN+rVV10 at one k-point, without spin. A cell counts as relaxed if no force is over 0.15 eV/Å. A learned potential proposes how the ions follow a strain or a field, and directions in which it slides are pinned. That can leave one cell's modulus a fifth too high. The moduli are Voigt's averages, an upper bound. Neighbours are counted within 1.32 times the cation's usual distance to its three nearest anions, and their means are over the cations. The mean bond length averages each kind of bond's median. The formation energy is from the elements' crystals and molecules, whose runs had their own cutoff and k-meshes, with no correction. The electrons' responses are plain r²SCAN's. The spectrum is of independent electrons on a finer mesh, with the empty bands raised by HSE06's shift. Tauc's line is fitted where α is 30,000 to 200,000 per cm, and no gap is given where it ends well below the cells' lowest transitions. The index is at 633 nm, from ε∞ in a finite field, with that spectrum's dispersion.", "check_against_measurements": {"summary": "Against measurements on dense films and bulk glasses of oxides and oxynitrides, this method's mean error, and its root-mean-square error in a change, were: density 1% low and 5% (45 cases); Young's modulus 18% low and 21% (29 cases); index 1% high and 3% (34 cases); dielectric constant κ 3% low and 37% (76 cases); Tauc gap 13% low and 23% (31 cases, and 1 with no value). Over amorphous materials of all sorts, they were 1% high and 2% for 50 bond lengths, and 1% high and 13% for 53 coordination numbers. No formation energy or thermal conductivity was compared.", "properties": {"density": {"bar": "met", "least_change_taken_as_resolved": "12%"}, "Young's modulus": {"bar": "missed, with an error in a change of 21% (23% among films), against a bar of 11% and 64% for predicting no change", "least_change_taken_as_resolved": "26%"}, "refractive index": {"bar": "missed, with an error in a change of 4.1% among films, against a bar of 3.5% and 19% for predicting no change", "least_change_taken_as_resolved": "7%"}, "dielectric constant κ": {"bar": "missed, with an error in a change of 37% (45% among films), against a bar of 15% and 90% for predicting no change", "least_change_taken_as_resolved": "45%"}, "Tauc gap": {"bar": "missed, with an error in a change of 23%, against a bar of 9% and 39% for predicting no change", "least_change_taken_as_resolved": "26%"}, "mean bond length": {"bar": "missed, with an error in a change of 2.7% among films, against a bar of 2% and 22% for predicting no change", "least_change_taken_as_resolved": "4%"}, "mean coordination number": {"bar": "missed, with an error in a change of 13% (15% among films), against a bar of 10% and 69% for predicting no change", "least_change_taken_as_resolved": "17%"}}}, "atoms_in_the_cell": {"Al": 30, "B": 6, "Ca": 5, "O": 59}, "density_g_per_cm3": 2.977, "youngs_modulus_gpa": 131.675, "mean_coordination": 4.488, "mean_bond_length_angstrom": 1.845, "formation_energy_ev_per_atom": -3.148, "bulk_modulus_gpa": 107.802, "shear_modulus_gpa": 50.784, "failures": [], "structure_from_the_learned_potential": {"cubic_cell_side_angstrom": 10.413, "positions_angstrom": {"Al": [[1.028, 7.917, 6.95], [1.394, 5.348, 5.329], [9.872, 9.742, 4.958], [7.977, 8.554, 8.37], [7.613, 7.206, 0.272], [8.893, 5.899, 8.56], [2.625, 6.756, 8.931], [9.006, 4.461, 0.688], [9.831, 3.179, 6.609], [3.92, 1.284, 7.024], [6.145, 9.746, 0.69], [7.736, 3.847, 4.679], [7.907, 5.752, 3.005], [1.123, 0.611, 7.454], [3.84, 1.323, 1.851], [1.986, 0.935, 4.398], [3.058, 10.211, 9.879], [2.056, 7.644, 0.927], [1.194, 1.966, 10.135], [5.569, 5.419, 9.477], [7.286, 8.474, 3.405], [5.512, 4.244, 2.021], [6.829, 0.115, 5.937], [9.008, 6.878, 5.57], [9.913, 8.103, 2.246], [8.948, 1.148, 8.788], [2.276, 3.594, 7.622], [0.046, 8.815, 9.545], [7.034, 3.434, 7.569], [8.528, 1.662, 1.248]], "B": [[0.097, 5.231, 2.877], [1.184, 4.895, 9.921], [5.626, 10.13, 3.321], [9.234, 1.511, 4.284], [1.874, 8.837, 3.348], [3.571, 6.957, 6.169]], "Ca": [[4.479, 6.834, 3.649], [2.553, 3.995, 2.087], [5.903, 2.087, 9.978], [4.942, 8.521, 7.913], [4.664, 2.957, 4.77]], "O": [[9.145, 9.824, 8.78], [0.207, 0.934, 4.443], [1.2, 5.019, 3.645], [0.477, 8.904, 3.511], [10.024, 1.626, 7.416], [8.479, 0.517, 5.202], [3.029, 5.857, 5.555], [2.371, 1.049, 0.68], [1.413, 3.661, 0.161], [7.468, 1.839, 8.209], [8.521, 5.426, 4.733], [7.022, 4.133, 3.092], [1.004, 3.935, 6.336], [9.157, 2.834, 4.968], [0.503, 8.497, 0.854], [5.799, 9.134, 2.334], [3.973, 0.213, 8.402], [8.79, 1.493, 2.953], [7.241, 6.019, 9.258], [2.44, 7.785, 2.627], [6.94, 9.336, 7.207], [5.355, 1.028, 6.088], [0.385, 6.725, 5.802], [4.352, 4.672, 3.274], [2.762, 2.034, 3.286], [1.908, 5.026, 8.614], [1.873, 6.026, 0.281], [8.247, 8.434, 1.865], [9.875, 6.462, 2.883], [6.686, 6.871, 3.477], [8.709, 8.352, 4.623], [4.348, 6.421, 8.754], [4.717, 7.507, 5.822], [2.63, 9.777, 3.891], [9.009, 7.59, 9.645], [8.082, 5.844, 1.262], [7.336, 0.574, 0.589], [5.791, 3.886, 8.682], [5.022, 0.871, 3.168], [0.429, 9.472, 6.442], [2.365, 0.896, 6.151], [1.8, 2.121, 8.463], [2.765, 7.621, 7.136], [6.585, 8.503, 9.903], [8.713, 4.285, 7.501], [9.858, 1.565, 10.337], [6.587, 3.524, 5.883], [6.367, 9.685, 4.399], [1.307, 10.133, 9.037], [4.64, 2.838, 1.343], [5.407, 5.467, 0.801], [8.628, 7.151, 7.254], [10.063, 5.065, 9.753], [4.596, 0.165, 0.519], [3.035, 8.372, 10.084], [7.88, 3.162, 0.589], [0.872, 7.509, 8.625], [3.722, 3.048, 6.867], [10.028, 4.232, 2.119]]}}, "structure_relaxed_by_dft": {"cubic_cell_side_angstrom": 10.403, "positions_angstrom": {"Al": [[1.033, 7.907, 6.939], [1.394, 5.333, 5.323], [9.867, 9.74, 4.958], [7.972, 8.544, 8.358], [7.615, 7.203, 0.272], [8.886, 5.897, 8.547], [2.62, 6.746, 8.925], [8.99, 4.45, 0.677], [9.82, 3.17, 6.605], [3.926, 1.278, 7.01], [6.129, 9.727, 0.687], [7.725, 3.852, 4.676], [7.906, 5.745, 2.994], [1.126, 0.611, 7.459], [3.829, 1.328, 1.852], [1.989, 0.947, 4.4], [3.049, 10.203, 9.874], [2.06, 7.638, 0.931], [1.184, 1.965, 10.143], [5.565, 5.422, 9.472], [7.277, 8.466, 3.406], [5.512, 4.242, 2.013], [6.829, 0.114, 5.932], [9.004, 6.873, 5.559], [9.906, 8.101, 2.249], [8.935, 1.147, 8.775], [2.273, 3.588, 7.62], [0.047, 8.807, 9.536], [7.023, 3.44, 7.566], [8.509, 1.658, 1.242]], "B": [[0.089, 5.216, 2.872], [1.18, 4.888, 9.916], [5.615, 10.124, 3.319], [9.227, 1.513, 4.274], [1.875, 8.837, 3.356], [3.583, 6.934, 6.161]], "Ca": [[4.486, 6.826, 3.636], [2.558, 4.0, 2.084], [5.884, 2.073, 9.956], [4.935, 8.513, 7.907], [4.659, 2.986, 4.78]], "O": [[9.137, 9.816, 8.775], [0.212, 0.94, 4.435], [1.193, 4.997, 3.644], [0.477, 8.905, 3.515], [10.015, 1.617, 7.407], [8.47, 0.515, 5.201], [3.036, 5.83, 5.548], [2.36, 1.043, 0.693], [1.407, 3.656, 0.175], [7.458, 1.84, 8.191], [8.522, 5.423, 4.72], [7.017, 4.127, 3.083], [1.005, 3.922, 6.331], [9.144, 2.837, 4.967], [0.506, 8.493, 0.856], [5.789, 9.117, 2.333], [3.968, 0.214, 8.395], [8.774, 1.491, 2.945], [7.236, 6.018, 9.245], [2.438, 7.78, 2.633], [6.93, 9.326, 7.202], [5.359, 1.034, 6.073], [0.391, 6.715, 5.791], [4.352, 4.67, 3.266], [2.764, 2.042, 3.285], [1.91, 5.019, 8.608], [1.874, 6.023, 0.282], [8.236, 8.419, 1.862], [9.875, 6.459, 2.868], [6.685, 6.859, 3.478], [8.708, 8.346, 4.613], [4.344, 6.417, 8.741], [4.728, 7.49, 5.811], [2.636, 9.777, 3.897], [9.007, 7.583, 9.633], [8.076, 5.835, 1.253], [7.321, 0.565, 0.587], [5.782, 3.884, 8.686], [5.027, 0.883, 3.155], [0.433, 9.466, 6.443], [2.362, 0.894, 6.154], [1.788, 2.124, 8.471], [2.766, 7.602, 7.12], [6.579, 8.492, 9.893], [8.708, 4.283, 7.494], [9.841, 1.559, 10.327], [6.575, 3.546, 5.883], [6.361, 9.676, 4.398], [1.309, 10.119, 9.034], [4.632, 2.842, 1.326], [5.404, 5.481, 0.807], [8.626, 7.149, 7.241], [10.051, 5.059, 9.742], [4.581, 0.159, 0.525], [3.033, 8.365, 10.078], [7.858, 3.156, 0.576], [0.876, 7.502, 8.615], [3.719, 3.041, 6.867], [9.994, 4.219, 2.12]]}}, "run_times": ["melt and quench on the learned potential PET-MAD-S 1.6 (with VASP's single points, to correct its pressure), 6 runs (98 to 100 atoms): 6,062 to 6,881 s each on 4 vCPUs (AMD EPYC).", "r²SCAN+rVV10 relaxation in VASP, 6 runs (98 to 100 atoms): 264 to 755 s each on 16 vCPUs (AMD EPYC, Intel Xeon).", "r²SCAN response to a field in VASP, 4 runs (100 atoms): 774 to 1,437 s each on 16 vCPUs (AMD EPYC).", "r²SCAN+rVV10 force constants in VASP, 4 runs (100 atoms): 456 to 1,082 s each on 16 vCPUs (AMD EPYC, Intel Xeon).", "r²SCAN+rVV10 elastic constants in VASP, 6 runs (98 to 100 atoms): 641 to 942 s each on 16 vCPUs (AMD EPYC, Intel Xeon).", "HSE06 levels in VASP, 4 runs (100 atoms): 110 to 175 s each on 16 vCPUs (AMD EPYC, Intel Xeon).", "r²SCAN optical spectrum in VASP, 4 runs (100 atoms): 367 to 628 s each on 16 vCPUs (AMD EPYC, Intel Xeon)."]}